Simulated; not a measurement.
{"formula": "NaTbF4", "space_group": "I4_1/amd", "property": "effective masses", "method": {"name": "r²SCAN without spin–orbit coupling or phonons, as the bare bands' conductivity masses, averaged over each edge's carriers at 300 K", "program": "Our DFT code and BoltzTraP2 26.3.1"}, "notes": ["A carrier's mass is the harmonic mean over directions.", "The distance to the next band is the least at one k-point, among the states within 0.1 eV of the edge.", "Real 4f levels, which are left out, can lie within the gap, and then take the place of a band edge.", "The remaining notes are on the crystal's structure and ground state.", "Tb is calculated as trivalent, with its 4f electrons held in the core, so their moment and levels are left out. Its PAW file is pslibrary's, regenerated with an added f projector that was set by agreement with VASP.", "Tb's filled 4f level can really lie above the anions' bands, and narrow the gap greatly.", "The gap in r²SCAN is usually too narrow, unless a real 4f level lies inside it."], "caution": "Some of these results are doubtful; see the notes after them.", "values": {"electron_mass_mₑ": 0.56, "electron_masses_by_direction_mₑ": {"in the ab plane": 0.55, "along c": 0.56}, "electron_density_of_states_mass_mₑ": 0.55, "effective_density_of_conduction_states_at_300_K_per_cm3": 1e+19, "conduction_bottom_at": "Γ", "distance_to_the_next_conduction_band_eV": 0.38, "hole_mass_mₑ": 3.1, "hole_masses_by_direction_mₑ": {"in the ab plane": 4.5, "along c": 1.9}, "hole_density_of_states_mass_mₑ": 3.1, "effective_density_of_valence_states_at_300_K_per_cm3": 1.4e+20, "valence_top_at": "Γ", "distance_to_the_next_valence_band_eV": 0.1}, "structure": {"origin_choice": 2, "cell": {"a": 5.419, "c": 10.739}, "sites": [["Na", "4a", 0, 0.75, 0.125], ["Tb", "4b", 0, 0.25, 0.375], ["F", "16f", 0.2667, 0, 0]], "relaxed_in": "r²SCAN", "starting_structure": "a calculated one from the Open Quantum Materials Database"}, "ground_state": {"method": "r²SCAN", "program": "our DFT code", "energy_above_hull_meV_per_atom": 27, "magnetic_order_without_4f_moments": "none"}, "notes_on_the_results": {"notes": ["The remaining notes are on the crystal's structure and ground state.", "The crystal lies 27 meV per atom above another structure of this formula, one built by analogy with a form of NaYF₄, in space group P1."], "on_the_method": {"known_error": "We have no test on bands as narrow as its holes', whose masses depend strongly on the functional, and whose real carriers often hop as small polarons."}}, "run_times": {"this_property": ["Our DFT code, r²SCAN single point with band energies, 2 runs (12 atoms, 75 k-points): 8 s (bands at 46 k-points) and 11 s (bands at 52 k-points) on 4 vCPUs (AMD EPYC).", "Our DFT code, r²SCAN single point with band energies, 3 runs (12 atoms, 75 k-points): from 5 s (bands at 160 k-points) to 13 s (bands at 320 k-points) on 16 vCPUs, summing to 26 s.", "BoltzTraP2, band interpolation and Boltzmann transport (12 atoms, 10 bands, 234 irreducible k-points): 7 s on 4 vCPUs (AMD EPYC).", "Together these used 8.7 vCPU-minutes."]}}